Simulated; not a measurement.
{"property": "capture of carriers at a defect's level", "host": "α-Al₂O₃", "formula": "Al2O3", "space_group": "R-3c", "defect": "C on a site of Al next to N on a site of O", "symbol": "C_Al–N_O", "level": "(0/-1)", "series": ["Capture at the levels of C_Al–N_O in α-Al₂O₃", "Capture at the (0/-1) level of C_Al in α-Al₂O₃, alone and with a neighbouring defect", "Capture at the (0/-1) level of N_O in α-Al₂O₃, alone and with a neighbouring defect"], "method": "Every value is calculated by DFT, and not measured, in our plane-wave PAW DFT code. Each is under its method's name: the screened hybrid HSE06; DD-r²SCAN, which is r²SCAN with a share of 1/ε∞ = 0.322 of unscreened exact exchange; the middle-range hybrid HISS; or plain r²SCAN, whose gap is too narrow. The cell has 190 sites, on r²SCAN's lattice, with one mean-value k-point and smooth cutoffs centred on 510 eV (HSE06 and HISS) and 540 eV (DD-r²SCAN and r²SCAN). Each charge's start came from a search of many sites, shapes and spins in r²SCAN and HSE06, on an earlier build. HSE06 relaxed those starts. To find two states that a downhill path joins, one charge's structure is then given the other charge and relaxed. Each method relaxed both states at those spins, and followed each along the line through the minima, with closed shells kept unpolarised. Lower electronic states were searched for at both minima's structures, and not at the other points. The points take a looser SCF tolerance than the default, which moved a test's energy by under 0.2 meV. Where the carrier leaves its orbital on the defect, the difference of the two curves is extended as a straight line. Levels have Kumagai and Oba's correction (Phys. Rev. B 89, 195205), and count from that method's own band edges. The ions beyond the cell are added, as a second vibration that a point charge displaces, to the relaxation energies, Huang–Rhys factors, light, barriers and cross-sections. Cross-sections follow Alkauskas, Yan and Van de Walle (Phys. Rev. B 90, 075202), on each method's anharmonic curves. All take HSE06's electron–phonon coupling with the bands within 26 meV of the edge, uncorrected for the cell's charge, and a point charge's Sommerfeld factor at HSE06's harmonic mean mass. That analysis is by our own code. There is no spin–orbit coupling, dispersion term, vibrational entropy or narrowing of the gap by vibrations.", "lab_check": {"result": "This kind missed most of the marks that were set before it was compared with measurements. Only its levels passed. The figures are HSE06's, mostly for Si, Ge and GaN, and no gate oxide or silicon nitride was checked.", "levels": "Passed in HSE06 and DD-r²SCAN, and missed in the other two. 55 of 57 were found, and missed by 0.13 eV on average (10% of the gap), and by up to 0.67. DD-r²SCAN's missed by 0.13, HISS's by 0.18 and r²SCAN's by 0.28. Differences within a host missed by 0.14 eV, which is 90% of their mean size, though those over 0.2 eV had the right sign in 93% of pairs. The only three in oxides (Ga₂O₃ and ZnO) were all about 0.4 eV too shallow (34 to 71% of their depth). HSE06's gaps of GaN and AlN are 8% too narrow, and the other hybrids' 5 to 16% too wide. Oxides' gaps may be further off.", "relaxation_energies": "Missed. 20 were too large by 0.17 eV on average (53% of the measured mean), as an offset and not a factor, and the other hybrids' were larger still. In GaN about 0.07 eV of that comes from how the measured ones are defined. Changes within a host were good to 28%, and those over 0.1 eV had the right sign in 96% of pairs. Ten phonon energies were 37% too low, largely as they leave out the ions beyond the cell.", "light": "Missed. All 16 energies were too low, by 0.45 eV on average (17%; DD-r²SCAN's missed by 12% and HISS's by 11%) and by up to 1.3 in ZnO, though changes over 0.2 eV within a host all had the right sign. Ten widths in GaN were within 11% on average, but their order was unreliable.", "cross_sections": "Missed badly. 30 of 44 got a value. The 16 that release under three times their relaxation energy were off by a median factor of 10, and by up to 10⁵. The other 14 were off by a median factor of about 6,000, and by up to 10¹⁰ or more, nearly all too low, as were all 7 at attractive centres.", "barriers": "Missed. The cross-sections' own had a value for only 11, which missed by 0.02 eV on average, or as much as their size. Of the 16 classical barriers on the curves, 8 were under 0.1 eV, and the rest were 0.12 to 2.3 eV. So a high barrier or a small cross-section here doesn't show that the real capture is slow."}, "known_error": "A random sample, of 69 levels of 25 defects, was repeated in HSE06 in a cell about twice as large, at one k-point. In gaps over 2 eV the levels moved by 0.3% of the gap on average, the relaxation energies by 1.5% of their mean and the barriers by 5% of theirs. In narrower gaps those were 1.3%, 7% and 27%, the last mostly in a few cases. Cross-sections typically moved under twofold, but at worst by over 10⁵ (in Ge). By the later, fuller set of those repeats, about one in nine distances between the minima, and one in seven Huang–Rhys factors, moved by 10% or more. Searching 26 crossings in all coordinates changed their barriers by about 20% of their mean, and lowered 5 by over 0.1 eV. In a small cell, VASP's HSE06 repeated 172 sums of the two relaxation energies to 0.3% of their mean in the wider gaps, and to 0.5% in the narrower. In one more it ended in another electronic state, and was 55% higher. A barrier that rests on an extended curve is rough. Searching 61 defects again, with three times the random moves, found a lower state at 7 of their 183 stable charges (4%).", "definitions": "Q is the mass-weighted distance along the straight line from the higher charge's minimum (x = 0) to the lower's (x = 1). A charge's relaxation energy is its energy at the other's structure above its own minimum. Its phonon energy is from the cell's curvature along Q about that minimum, and its Huang–Rhys factor counts the phonons in its relaxation. A barrier on the curves is the least classical energy at which the two states meet, with the carrier at its band's edge. Tunnelling or a crossing off the line can make a real activation energy far lower, and a repulsive centre's field adds to it. Marcus's is (released − λ)²/4λ, for the mean relaxation energy λ, where the two are within twofold. A capture is inverted if it releases more than the final charge's relaxation energy. Light's energies are vertical ones, between the level and that band's edge. They're given where they lie in the gap and both charges keep the carrier on the defect, and don't show that it glows. A width is at half height, for a Gaussian. It takes one vibration along the line for all those in the cell, and so is narrower than they would give wherever soft and stiff ones both take part. A cross-section is for direct capture by many phonons alone, into one final structure, and is the coefficient over √(3kT/m), with the density-of-states mass. It leaves out capture through excited or hydrogen-like states, other vibrations, Auger capture and light, so a real one can be far larger. The carrier is taken to be in its band, though many oxides trap holes by themselves. A host's atom between the sites, with an empty site beside it, has sometimes just swung aside by about 1 Å, with its bonds whole. A small v is a vacancy.", "notes_with_values_in_HSE06_unless_they_name_another_method": ["Some of these results are doubtful; see the notes after them."], "band_gap_eV": {"HSE06": 8.11, "DD-r²SCAN": 10.15, "HISS": 9.45, "r²SCAN": 7.15}, "level_above_valence_band_eV": {"HSE06": 5.8, "DD-r²SCAN": 6.79, "HISS": 6.43, "r²SCAN": 4.91}, "distance_between_the_minima_u½Å": {"HSE06": 1.44, "DD-r²SCAN": 1.46, "HISS": 1.43, "r²SCAN": 1.45}, "longest_move_of_an_atom_Å": {"HSE06": 0.21, "DD-r²SCAN": 0.2, "HISS": 0.2, "r²SCAN": 0.22}, "part_of_each_relaxation_energy_from_ions_beyond_the_cell_eV": 0.39, "states": [{"charge": 0, "net_spin_μB": 0, "structure_in_HSE06": "One C lies 0.89 Å from a 6-fold site of Al, with 1 N at 1.29 Å and 2 O at 1.35 Å. One N lies 0.30 Å from a 4-fold site of O, with 1 C at 1.29 Å, 3 Al at 1.94 to 2.14 Å and 2 O at 2.32 Å. Those two atoms are 1.29 Å apart.", "relaxation_energy_eV": {"HSE06": 2.06, "DD-r²SCAN": 2.2, "HISS": 2.15, "r²SCAN": 2.05}, "phonon_energy_meV": {"HSE06": 83, "DD-r²SCAN": 86, "HISS": 85, "r²SCAN": 83}, "Huang_Rhys_factor": {"HSE06": 24.0, "DD-r²SCAN": 25.0, "HISS": 24.0, "r²SCAN": 24.0}}, {"charge": -1, "net_spin_μB": 1, "structure_in_HSE06": "One C lies between the sites, with 1 N at 1.38 Å and 2 O at 1.44 Å. One N lies on a 4-fold site of O, with 1 C at 1.38 Å, 3 Al at 1.91 to 2.02 Å and 2 O at 2.44 to 2.45 Å. A 6-fold site of Al is empty, 1.10 Å from the C and 1.69 Å from the N. Those two atoms are 1.38 Å apart.", "relaxation_energy_eV": {"HSE06": 1.61, "DD-r²SCAN": 1.73, "HISS": 1.7, "r²SCAN": 1.6}, "phonon_energy_meV": {"HSE06": 76, "DD-r²SCAN": 79, "HISS": 79, "r²SCAN": 76}, "Huang_Rhys_factor": {"HSE06": 20.0, "DD-r²SCAN": 21.0, "HISS": 20.0, "r²SCAN": 19.0}}], "electron_capture": {"reaction": "C_Al–N_O(0) + e⁻ → C_Al–N_O(-1)", "centre": "neutral", "energy_released_eV": {"HSE06": 2.31, "DD-r²SCAN": 3.36, "HISS": 3.01, "r²SCAN": 2.24}, "Marcus's_barrier_eV": {"HSE06": 0.03, "DD-r²SCAN": 0.25, "HISS": 0.15, "r²SCAN": 0.02}, "emitted_light_eV": {"HSE06": 0.71, "DD-r²SCAN": 1.63, "HISS": 1.31, "r²SCAN": 0.64}, "its_width_at_0_K_eV": {"DD-r²SCAN": 0.78, "HISS": 0.78}, "absorbed_light_that_frees_the_carrier_eV": {"HSE06": 4.38, "DD-r²SCAN": 5.56, "HISS": 5.17, "r²SCAN": 4.28}, "direct_multiphonon_cross_section_at_300_K_cm²": {"HSE06": 2.7e-15, "DD-r²SCAN": 2e-18, "HISS": 4.8e-17, "r²SCAN": 3.7e-15}, "its_range_among_the_hybrids_in_decades": 3.1, "in_HSE06": {"coupling_eV_per_u½Å": 0.097, "coupling_taken_at": "C_Al–N_O(-1)", "Sommerfeld_factor_at_300_K": 1.0, "coefficient_at_300_K_cm³_per_s": 5e-08, "cross_section_cm²": {"150 K": 3.5e-15, "450 K": 2.6e-15}, "its_activation_energy_near_300_K_eV": -0.01}}, "hole_capture": {"reaction": "C_Al–N_O(-1) + h⁺ → C_Al–N_O(0)", "centre": "attractive", "energy_released_eV": {"HSE06": 5.8, "DD-r²SCAN": 6.79, "HISS": 6.43, "r²SCAN": 4.91}, "barrier_on_the_curves_eV": {"DD-r²SCAN": "over 2.5"}, "Marcus's_barrier_eV": {"HSE06": 2.14, "DD-r²SCAN": "over 2.5", "HISS": "over 2.5", "r²SCAN": 1.31}, "emitted_light_eV": {"HSE06": 3.74, "DD-r²SCAN": 4.59, "HISS": 4.28, "r²SCAN": 2.87}, "its_width_at_0_K_eV": {"HSE06": 1.0, "DD-r²SCAN": 1.05, "HISS": 1.04, "r²SCAN": 0.98}, "absorbed_light_that_frees_the_carrier_eV": {"HSE06": 7.41, "DD-r²SCAN": 8.52, "HISS": 8.14, "r²SCAN": 6.51}, "doubts_on_the_cross_section": "An attractive centre often captures much faster through its hydrogen-like states.", "direct_multiphonon_cross_section_at_300_K_cm²": {"HSE06": "under 1e-24", "DD-r²SCAN": "under 1e-24", "HISS": "under 1e-24", "r²SCAN": 1.1e-21}, "in_HSE06": {"coupling_eV_per_u½Å": 0.019, "coupling_taken_at": "C_Al–N_O(0)", "Sommerfeld_factor_at_300_K": 15.0}}, "agreement_between_methods": {"the_level_lies": {"in the gap's upper half": "HSE06, DD-r²SCAN, HISS and r²SCAN"}, "the_lower_barrier_on_the_curves_is": {"the electron's": "HSE06, DD-r²SCAN, HISS and r²SCAN"}, "the_electron's_capture_is": {"inverted": "HSE06, DD-r²SCAN, HISS and r²SCAN"}, "the_hole's_capture_is": {"inverted": "HSE06, DD-r²SCAN, HISS and r²SCAN"}, "range_of_λ_among_the_hybrids_as_percent_of_its_mean": 7}, "atoms_in_HSE06": {"orbital_that_takes_the_carrier": "By Löwdin's projections at x = 0.5 and one k-point, which can make like atoms differ, it has 54% on C1 (mostly p), 15% on N1 (mostly p), 6% on O1 (mostly p) and 6% on O2 (mostly p), and 0% on the half of the atoms that is furthest from the defect.", "bonds_and_near_distances_that_change_most_Å_from_0_to_-1": ["Al3–N1 2.142 → 1.994", "Al4–O1 2.268 → 2.133", "Al5–O2 2.235 → 2.122", "Al6–O2 2.203 → 2.093", "O1–C1 1.348 → 1.438", "C1–N1 1.291 → 1.380"], "columns": "atom | place at x = 0, in Å from the defect's middle | move to x = 1, in Å | moments at x = 0 and 1, in μB | Bader charges likewise", "nearest_atoms": ["C1 | -0.34 0.55 -0.01 | -0.01 0.01 0.21 | 0.00 0.51 | 1.98 1.28", "N1 | 0.34 -0.55 0.01 | 0.07 -0.03 -0.01 | 0.00 0.11 | -1.75 -1.81", "O1 | -1.69 0.58 0.01 | -0.09 -0.03 -0.01 | 0.00 0.08 | -1.42 -1.43", "O2 | 0.25 1.76 0.00 | 0.00 0.09 0.01 | 0.00 0.07 | -1.43 -1.44", "Al1 | -0.43 -2.15 0.79 | 0.03 0.03 -0.01 | 0.00 0.01 | 2.58 2.57", "Al2 | 2.00 -0.76 1.28 | -0.04 0.00 -0.01 | 0.00 0.02 | 2.58 2.57", "Al4 | -2.69 -0.81 -1.47 | 0.05 0.05 0.04 | 0.00 0.01 | 2.59 2.59", "Al5 | -0.46 3.29 -1.47 | 0.02 -0.05 0.03 | 0.00 0.01 | 2.59 2.59", "Al6 | -0.43 3.40 1.32 | 0.01 -0.03 -0.02 | 0.00 0.01 | 2.58 2.58"]}, "curves_in_HSE06": {"columns": "x | Q in u½Å | the cell's energy in eV above its own minimum, of C_Al–N_O(0) | of C_Al–N_O(-1). Brackets mark a point that the curve leaves out, as one charge's electrons are changing their state there or before it, and a dash one that wasn't obtained.", "points": ["-1.25 | -1.80 | 2.593 | (5.066)", "-0.91 | -1.31 | 1.396 | (3.762)", "-0.59 | -0.85 | 0.599 | 2.739", "-0.29 | -0.41 | 0.141 | 1.890", "0.00 | 0.00 | 0.000 | 1.213", "0.25 | 0.36 | 0.107 | 0.720", "0.50 | 0.72 | 0.425 | 0.336", "0.75 | 1.08 | 0.949 | 0.088", "1.00 | 1.44 | 1.669 | 0.000", "1.32 | 1.90 | 2.845 | 0.152", "1.95 | 2.81 | 5.885 | 1.398", "2.30 | 3.31 | 7.806 | 2.590"]}, "host_crystal": {"primitive_cell_Å": ["-4.7596 0.0000 0.0000", "2.3798 -4.1219 0.0000", "-2.3798 1.3740 4.3321"], "supercell_matrix": [[-2, -3, -1], [0, 2, -1], [3, 0, -1]], "nearest_image_Å": 12.7, "means_over_directions_in_r²SCAN": {"optical_permittivity": 3.1, "static_permittivity": 10.1, "mean_longitudinal_optical_phonon_meV": 108}, "masses_of_one_band_and_valley_in_HSE06": {"electron": {"density_of_states": 0.38, "harmonic_mean": 0.38}, "hole": {"density_of_states": 2.1, "harmonic_mean": 0.9}}}, "notes_on_the_results": {"notes_with_values_in_HSE06_unless_they_name_another_method": ["In C_Al–N_O(-1), C has left its site.", "C_Al–N_O(-1) is never the lowest charge (a negative U), by at least 0.40 eV: 0 and -2 are equal at 5.40 eV from the valence band's edge."]}, "run_times": ["HSE06 relaxation and search for lower electronic states in our DFT code, 3 runs (190 atoms): 20 to 21 s each on one H100.", "HSE06 in our DFT code: both charges' relaxations, the points of both curves, and the searches for lower electronic states (190 atoms): 148 s on one H100.", "HSE06 relaxation of the perfect supercell, and band edges in the primitive cell, in our DFT code (190 atoms): 22 s on one H200.", "HSE06 electron–phonon couplings with the band edges in our DFT code (190 atoms): 125 s on one H100.", "DD-r²SCAN in our DFT code: both charges' relaxations, the points of both curves, and the searches for lower electronic states (190 atoms): 193 s on one H100.", "DD-r²SCAN relaxation of the perfect supercell, and band edges in the primitive cell, in our DFT code (190 atoms): 14 s on one H200.", "HISS in our DFT code: both charges' relaxations, the points of both curves, and the searches for lower electronic states (190 atoms): 240 s on one H100.", "HISS relaxation of the perfect supercell, and band edges in the primitive cell, in our DFT code (190 atoms): 28 s on one H200.", "r²SCAN in our DFT code: both charges' relaxations, the points of both curves, and the searches for lower electronic states (190 atoms): 632 s on 32 vCPUs (Intel Xeon 6975P-C).", "r²SCAN relaxation of the perfect supercell, and band edges in the primitive cell, in our DFT code (190 atoms): 12 s on 32 vCPUs (AMD EPYC)."]}